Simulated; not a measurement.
{"property": "binding energies and charge levels of a defect pair", "host": "silicon", "formula": "Si", "space_group": "Fd-3m", "defect": "an interstitial N next to an interstitial N", "symbol": "N_i–N_i", "method": "The defects' values and the gaps are calculated by DFT, and not measured. The main ones are the hybrid HSE06's, with r²SCAN's beside them where those were obtained. The program is the DFT code, a plane-wave PAW code, at 420 eV, with one mean-value k-point in each supercell. In every functional the cell is held at r²SCAN's lattice, and the host's sites and the distances between them are r²SCAN's. At each charge r²SCAN relaxed many starts in the small cell (sites, bonds made or broken, spins and random moves), and the best of those in the main cell. HSE06 then relaxed the best few at the charges that might be stable, with further starts where a carrier might settle on one atom. In the main cell the lowest states' energies add r²SCAN's change from that k-point to a 2×2×2 mesh. Charged cells have Kumagai and Oba's correction (Phys. Rev. B 89, 195205), by our own code, with the static permittivity. Band edges are the perfect crystal's in the same functional, a hybrid's from a coarse mesh plus r²SCAN's change to a fine one, and they aren't shifted to the measured gap. As a check of the size, r²SCAN's lowest structures were relaxed again in the large cell. There is no spin–orbit coupling, dispersion term or vibrational energy. Each run's spin is collinear and fixed. Open shells with no net spin were tried only on dangling bonds in a covalent crystal, or where some moments had turned over by themselves. Holes on separate anions were mostly tried only with parallel spins, so their net spin is undecided.", "known_error": "Against 60 measured levels of pairs, most of them in Si and none a deep one in an oxide, this method's HSE06 missed by 0.09 eV on average and by at most 0.42, so close levels or spins may be in the wrong order, and 14 of the 60 came out metastable or at or beyond a band's edge. Against 18 measured binding energies HSE06 missed by 0.21 eV on average and by at most 0.74, nearly always binding too strongly. Other functionals' values weren't checked against measurements. Levels in wide-gap oxides and nitrides are probably less sure, since they move with the share of exact exchange. The large cell moved about 95% of r²SCAN's levels and bindings by 0.09 eV or less, though it tends to move a layered host's further. Searching 61 defects again, with three times the random moves, found a lower state in HSE06 for 5 of them, by 0.2 to 0.5 eV, and at 7 of 183 stable charges.", "definitions": "The two parts are nearest neighbours of their kinds of site, and an interstitial lies beside its partner or on an atom beside it. A binding energy is the separate parts' energy less the pair's, so it's positive where they attract. At a fixed charge the parts share it in the cheapest way that their counted states allow, which may leave a hole (h⁺) or an electron (e⁻) to the crystal. At a given Fermi level each has its own stable charge, and electrons come and go at that level. A neutral defect is the lowest of its neutral state and its charged ones with their carriers given to the crystal, at the band's edge or self-trapped. Each charge has the lowest sites, shape and spin that were found for it, so a level may join states on unlike sites. Levels are thermodynamic. Stable charges, structures and unlabelled values are HSE06's. A level at or just beyond an edge is of a localised state, and may lie inside the real gap, above all where HSE06's is too narrow. Another functional's values are for the same charges, from its own valence band, and may lie outside its own gap. They're left out where no such state was obtained in it, or its lowest isn't counted. A state isn't counted if a carrier has over 30% of its weight spread on the far half of the atoms, so shallow, hydrogen-like levels are missing, and such a donor or acceptor shows as charged across the gap. Nor is one in which the host breaks down at an extreme charge, by joining its anions with more holes than the parts bring or by further atoms leaving their sites, though most that have a milder charge's shape do count, as do most pairs with v_O at +2. Such states weren't searched in full. A state's energy is its cell's less the perfect cell's, with its electrons exchanged at the valence band's top and no reservoir for its atoms. Its nearest atoms are in Å from its middle. An atom's moment is the spin in its share of the cell, which can be a neighbour's dangling bond's. A small v is a vacancy.", "notes_with_values_in_HSE06_unless_they_name_another_method": [], "band_gap_eV": {"HSE06": 1.14, "r2SCAN": 0.77}, "binding_energies": {"at_fixed_charge": [{"reaction": "N_i(0) + N_i(0) → N_i–N_i(0)", "binding_eV": {"HSE06": 4.0, "r2SCAN": 3.86, "r2SCAN_in_the_large_cell": 3.85}}], "by_fermi_level_in_HSE06": [{"fermi_level": "the valence band's top", "reaction": "N_i(+1) + N_i(+1) + 2 e⁻ → N_i–N_i(0)", "binding_eV": {"HSE06": 3.0}}, {"fermi_level": "mid-gap", "reaction": "N_i(0) + N_i(0) → N_i–N_i(0)", "binding_eV": {"HSE06": 4.0}}, {"fermi_level": "the conduction band's bottom", "reaction": "N_i(-1) + N_i(-1) → N_i–N_i(0) + 2 e⁻", "binding_eV": {"HSE06": 3.44}}], "between_neutral_defects_in_HSE06": {"binding_eV": {"HSE06": 4.0}, "with_their_carriers_in_the_crystal": []}}, "stable_charges_in_HSE06": [0], "charge_transition_levels": [], "parts_alone": {"N_i": {"stable_charges_in_HSE06": [1, 0, -1], "charge_transition_levels": [{"transition": "(+1/0)", "above_valence_band_eV": {"HSE06": 0.5, "r2SCAN": 0.23, "r2SCAN_in_the_large_cell": 0.24}, "below_conduction_band_in_HSE06_eV": 0.65}, {"transition": "(0/-1)", "above_valence_band_eV": {"HSE06": 0.86, "r2SCAN": 0.58, "r2SCAN_in_the_large_cell": 0.57}, "below_conduction_band_in_HSE06_eV": 0.28}]}}, "states": [{"method": "HSE06, with r²SCAN's change to the finer mesh in its energy", "charge": 0, "stable_for_fermi_levels_eV": [0.0, 1.14], "net_spin_μB": 0, "structure": "One N lies between the sites, with 3 Si at 1.73 to 1.76 Å. One N lies between the sites, with 3 Si at 1.73 to 1.76 Å. Those two atoms are 2.46 Å apart. Of the host's other atoms, these have drawn apart: Si–Si from 2.36 to 3.13 Å and Si–Si from 2.36 to 3.13 Å.", "energy_eV": {"HSE06": -768.717}, "of_which_Kumagai_Oba_correction_eV": 0, "nearest_atoms": ["N 0.81 -0.81 -0.45", "N -0.81 0.81 0.45", "Si 1.98 -1.98 -0.94", "Si -1.98 1.98 0.94", "Si 0.33 -0.33 1.14", "Si -0.33 0.33 -1.14", "Si 0.68 -3.48 -2.16", "Si 3.48 -0.68 -2.16", "Si -0.68 3.48 2.16", "Si -3.48 0.68 2.16"]}], "search": {"charges_tried": [-4, -3, -2, -1, 0, 1, 2], "r2SCAN_relaxations_in_the_small_cell": 465, "r2SCAN_relaxations_in_the_main_cell": 16, "HSE06_relaxations": 1}, "host_crystal": {"lattice": "relaxed in r²SCAN", "primitive_cell_Å": ["0.0000 2.7221 -2.7221", "-2.7221 -2.7221 0.0000", "0.0000 2.7221 2.7221"], "atoms_Å": ["Si -2.0415 0.6805 -2.0416", "Si -0.6805 2.0416 2.0416"], "static_permittivity_in_r2SCAN_xx_yy_zz": [11.7, 11.7, 11.7], "supercells": {"small": {"atoms": 64, "nearest_image_Å": 10.9}, "main": {"atoms": 216, "nearest_image_Å": 16.3, "matrix": [[-3, -6, -3], [-3, 0, 3], [-3, 0, -3]], "k_point": [0.23, -0.23, -0.25]}, "large": {"atoms": 512, "nearest_image_Å": 21.8}}}, "run_times": ["search of many r²SCAN relaxations, four at a time, in the small cell, 9 runs (65 to 66 atoms): 655 to 1,303 s each on 16 vCPUs (AMD EPYC).", "r²SCAN relaxation, in the main cell, 17 runs: 70 to 346 s each on 8 vCPUs (AMD EPYC).", "HSE06 band edges, in the primitive cell (2 atoms): 7 s on 32 vCPUs (AMD EPYC).", "r²SCAN band edges, in the primitive cell, 2 runs (2 atoms): 6 to 14 s each on 32 vCPUs (AMD EPYC).", "HSE06 relaxation, in the main cell, 2 runs: 7 to 8 s each on one H100.", "r²SCAN single point, in the main cell on 2×2×2 k-points, 6 runs: 87 to 302 s each on 16 vCPUs (AMD EPYC, Intel Xeon).", "r²SCAN single point, in the main cell: 57 s on 8 vCPUs (AMD EPYC).", "r²SCAN relaxation, in the large cell: 113 s on 32 vCPUs (AMD EPYC).", "r²SCAN relaxation, in the large cell: 9 s on one H100."]}